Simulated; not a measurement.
{"formula": "NaBiWO4(SeO4)", "space_group": "I-4", "property": "effective masses", "method": {"name": "r²SCAN without spin–orbit coupling or phonons, as the bare bands' conductivity masses, averaged over each edge's carriers at 300 K", "program": "The DFT code and BoltzTraP2 26.3.1", "known_error": "Without spin–orbit coupling, masses in compounds of Tl, Pb, Bi, Po or At can be far off, and in our tests on two lead chalcogenides were about four times the measured ones or more."}, "notes": ["A carrier's mass is the harmonic mean over directions.", "The distance to the next band is the least at one k-point, among the states within 0.1 eV of the edge.", "Spin–orbit coupling on its heavy atoms can change the masses markedly.", "Coordinates of k are in the reciprocal axes of the conventional cell.", "The remaining notes are on the crystal's structure and ground state.", "With spin–orbit coupling a gap in r²SCAN is usually too narrow, so it needn't be nearer the real one than the gap without."], "caution": "Some of these results are doubtful; see the notes after them.", "values": {"electron_mass_mₑ": 1.3, "electron_masses_by_direction_mₑ": {"in the ab plane": 0.96, "along c": 7.3}, "electron_density_of_states_mass_mₑ": 6.5, "effective_density_of_conduction_states_at_300_K_per_cm3": 4.1e+20, "conduction_bottom_at": "near k = (0.4, 0.14, 0)", "distance_to_the_next_conduction_band_eV": 0.5, "hole_mass_mₑ": 1.9, "hole_masses_by_direction_mₑ": {"in the ab plane": 1.6, "along c": 3.2}, "hole_density_of_states_mass_mₑ": 4.5, "effective_density_of_valence_states_at_300_K_per_cm3": 2.4e+20, "valence_top_at": "zone-boundary point k = (0.5, 0, 0.5)", "distance_to_the_next_valence_band_eV": 0.26}, "structure": {"cell": {"a": 5.202, "c": 11.557}, "sites": [["Na", "2a", 0, 0, 0], ["Bi", "2c", 0, 0.5, 0.25], ["W", "2b", 0, 0, 0.5], ["Se", "2d", 0, 0.5, 0.75], ["O", "8g", 0.1345, 0.2542, 0.4154], ["O", "8g", 0.1457, 0.7211, 0.8293]], "relaxed_in": "r²SCAN", "starting_structure": "a calculated one from the Open Quantum Materials Database"}, "ground_state": {"method": "r²SCAN", "program": "dft", "energy_above_hull_meV_per_atom": 0, "magnetic_order": "none"}, "notes_on_the_results": {"notes": ["The conduction band comes within 0.02 eV of its bottom at the zone-boundary point k = (0.5, 0, 0.5) too.", "HSE06 puts the conduction bottom near k = (0.4, 0.15, 0.06), so the electrons' masses may differ from these.", "The remaining notes are on the crystal's structure and ground state.", "Without spin–orbit coupling, a wide gap in r²SCAN of an oxide of Bi is typically within about 10% of the measured edge of absorption."]}, "run_times": {"this_property": ["r²SCAN single point with band energies, 2 runs (12 atoms, 75 k-points): 8 s (bands at 1 k-point) and 17 s (bands at 67 k-points) on 4 vCPUs (AMD EPYC).", "r²SCAN single point with band energies, 4 runs (12 atoms, 75 k-points): from 14 s (bands at 320 k-points) to 41 s (bands at 247 k-points) on 16 vCPUs, summing to 94 s.", "BoltzTraP2, band interpolation and Boltzmann transport (12 atoms, 4 bands, 557 irreducible k-points): 6 s on 4 vCPUs (Intel Xeon).", "Together these used 27 vCPU-minutes."]}}